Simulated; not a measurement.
{"series": "Loss of NHMe2 from M(NMe2)4(NHMe2) as a neutral molecule, in the gas", "what_changes": "the central atom, M", "about": "These values are gathered from the members' own records, and the series may have further members that aren't given here. A pair of members is compared in the methods that have both. The methods disagree on it if two put it in opposite orders, each by more than any stated margin, and it's otherwise too close to tell if one is within that margin. Signs are counted likewise. A percentage is null where the mean size is within the margin. Agreement between methods doesn't show that they're right.", "quantities": [{"quantity": "the reaction's enthalpy at 298 K, in kJ/mol", "methods_and_checks": ["Single points, in Gaussian bases, on PBE0-D3(BJ) structures, with shared vibrational and spin–orbit terms. CCSD(T) is in a triple-zeta basis, with MP2's correction to quadruple zeta. A member may never have been made. The check that follows covers only the members that are marked as within it. On 25 measured binding enthalpies of neutral ligands (mostly CO on transition metals, and amines and ethers on group 13), ωB97M-V is off by a mean of 13 kJ/mol (12%), and misses the marks that were set beforehand."], "members": [{"member": "Ti(NMe2)4(NHMe2)", "note": "In the lowest form found, NHMe2 is only loosely held, over 1.3 times the sum of the covalent radii from the centre.", "ωB97M-V": 21.9, "PBE0-D3(BJ)": 22.3, "r²SCAN-D4": 21.2, "ωB97M(2)": 21.1, "CCSD(T)": 23.3}, {"member": "Zr(NMe2)4(NHMe2)", "ωB97M-V": 62.8, "PBE0-D3(BJ)": 55.4, "r²SCAN-D4": 53.5, "ωB97M(2)": 60.7}, {"member": "Hf(NMe2)4(NHMe2)", "ωB97M-V": 63.0, "PBE0-D3(BJ)": 54.5, "r²SCAN-D4": 54.8, "ωB97M(2)": 62.4}], "agreement": {"margin": 4.0, "all methods": {"on_each_member's_sign": {"agree": 3, "disagree": 0}, "on_each_pair's_order": {"agree": 2, "disagree": 0, "too_close_to_tell": 1}}, "PBE0-D3(BJ) against ωB97M-V": {"on_each_member's_sign": {"agree": 3, "disagree": 0}, "on_each_pair's_order": {"agree": 2, "disagree": 0, "too_close_to_tell": 1}, "mean_difference": -5.17, "mean_absolute_difference_as_percent_of_the_mean_size": 11.0, "mean_absolute_difference_in_changes_between_members_as_percent_of_their_mean_size": 21.7}, "r²SCAN-D4 against ωB97M-V": {"on_each_member's_sign": {"agree": 3, "disagree": 0}, "on_each_pair's_order": {"agree": 2, "disagree": 0, "too_close_to_tell": 1}, "mean_difference": -6.07, "mean_absolute_difference_as_percent_of_the_mean_size": 12.3, "mean_absolute_difference_in_changes_between_members_as_percent_of_their_mean_size": 20.9}, "ωB97M(2) against ωB97M-V": {"on_each_member's_sign": {"agree": 3, "disagree": 0}, "on_each_pair's_order": {"agree": 2, "disagree": 0, "too_close_to_tell": 1}, "mean_difference": -1.17, "mean_absolute_difference_as_percent_of_the_mean_size": 2.4, "mean_absolute_difference_in_changes_between_members_as_percent_of_their_mean_size": 3.6}}}, {"quantity": "the length of the bond that breaks, in Å", "methods_and_checks": ["Relaxed in PBE0-D3(BJ), in the DFT code. On 33 measured gas-phase bond lengths, PBE0-D3(BJ) is off by a mean of 0.009 Å (0.5%), and passes the marks that were set beforehand."], "members": [{"member": "Zr(NMe2)4(NHMe2)", "PBE0-D3(BJ)": 2.559}, {"member": "Hf(NMe2)4(NHMe2)", "PBE0-D3(BJ)": 2.528}]}]}